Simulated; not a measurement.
{"formula": "Rb2BaU2S7", "space_group": "I4/mmm", "property": "effective masses", "method": {"name": "r²SCAN+rVV10 without spin–orbit coupling or phonons, as the bare bands' conductivity masses, averaged over each edge's carriers at 300 K", "program": "The DFT code and BoltzTraP2 26.3.1"}, "notes": ["A carrier's mass is the harmonic mean over directions.", "The distance to the next band is the least at one k-point, among the states within 0.1 eV of the edge.", "Spin–orbit coupling splits a degenerate valence top, and can make the holes' density-of-states mass lighter.", "The moments are held in their order, which a real crystal may have lost at 300 K. Another order, even of nearly the same energy, can halve or double a heavy mass.", "Values are capped at 50 mₑ. A heavier mass is only rough, and the interpolation's noise can make it far too light.", "In reality an actinide's 5f bands are much changed by spin–orbit coupling and by correlation, which are left out, so the figures for any edge that is made of them are only a rough guide.", "The remaining notes are on the crystal's structure and ground state.", "A partly filled 5f shell has several states in r²SCAN, and a calculation can end in one that is up to 0.1 eV per atom above the lowest, with another gap and another ranking of the magnetic orders.", "The ground state's moments on uranium are the spins alone, without the orbital moments that spin–orbit coupling brings. The real moments on uranium, and their order, may be quite different, or they may vanish.", "r²SCAN puts the filled 5f levels of uranium too high and the empty ones too low, so the real gap may be much wider than r²SCAN's.", "With spin–orbit coupling a gap in r²SCAN+rVV10 is usually too narrow, so it needn't be nearer the real one than the gap without.", "r²SCAN+rVV10 can choose the wrong magnetic order, or give one to a crystal that really has none."], "caution": "Some of these results are doubtful; see the notes after them.", "values": {"electron_mass_mₑ": 7.0, "electron_masses_by_direction_mₑ": {"in the ab plane": 4.8, "along c": "over 50"}, "electron_density_of_states_mass_mₑ": 12, "effective_density_of_conduction_states_at_300_K_per_cm3": 1.1e+21, "distance_to_the_next_conduction_band_of_its_spin_eV": 0.0, "hole_mass_mₑ": "over 50", "hole_masses_by_direction_mₑ": {"in the ab plane": "over 50", "along c": "over 50"}, "hole_density_of_states_mass_mₑ": 27, "effective_density_of_valence_states_at_300_K_per_cm3": 3.5e+21, "distance_to_the_next_valence_band_of_its_spin_eV": 0.0}, "structure": {"cell": {"a": 5.205, "c": 26.558}, "sites": [["Rb", "4e", 0, 0, 0.1845], ["Ba", "2a", 0, 0, 0], ["U", "4e", 0, 0, 0.4017], ["S", "2b", 0, 0, 0.5], ["S", "4e", 0, 0, 0.3094], ["S", "8g", 0, 0.5, 0.0879]], "relaxed_in": "r²SCAN+rVV10", "starting_structure": "a calculated one from the Alexandria database"}, "ground_state": {"method": "r²SCAN+rVV10", "program": "dft", "energy_above_hull_meV_per_atom": 0, "magnetic_order": "antiferromagnetic", "kind_of_order_is_decided_in_this_method": false}, "notes_on_the_results": {"notes": ["Electrons: 4.75 mₑ in the ab plane and 180 along c, with a harmonic mean of 7.03. Their density-of-states mass, with all bands and valleys, is 12.3 mₑ. At the edge's own wavevector, the next band of its spin lies 0.07 eV higher. Among the states within 0.1 eV of the edge, that vertical distance falls to zero.", "Holes: 120 mₑ in the ab plane and 4100 along c, with a harmonic mean of 180. Their density-of-states mass, with all bands and valleys, is 26.8 mₑ. Two bands of one spin meet at the edge, to within 5 meV.", "The gap of these bands, 1.18 eV, is well under HSE06's, 2.02, so their edges may be other states than the real ones, or have other shapes.", "The magnetic cell is twice as large as the crystal's primitive cell. That folds the bands, so the next band can be the same one, brought from another wavevector.", "The remaining notes are on the crystal's structure and ground state.", "Its orders lie further apart than couplings of spins could put them, mostly by their fillings of the 5f orbitals, so the order is in doubt."], "on_the_method": {"known_error": "We have no test on magnets or on bands as narrow as its electrons' and holes', whose masses depend strongly on the functional, and whose real carriers often hop as small polarons."}}, "run_times": {"this_property": ["r²SCAN+rVV10 single point with band energies, 6 runs (24 atoms, 75 k-points, spin-polarised): from 16 s (bands at 22 k-points) to 5.0 min (bands at 320 k-points) on 16 vCPUs, summing to 10 min.", "BoltzTraP2, band interpolation and Boltzmann transport (24 atoms, 30 bands, 375 irreducible k-points): 5 s on 4 vCPUs (Intel Xeon).", "Together these used 2.7 vCPU-hours."]}}